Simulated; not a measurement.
{"material": "amorphous Lu₀.₈Hf₀.₂O₁.₆ on Ge", "family": "amorphous insulators on silicon, germanium and other cubic channels", "design": {"channel": "Ge", "host": "Lu", "guest": "Hf", "share": 0.2, "nitrogen": 0}, "what": "one periodic stack of amorphous Lu₀.₈Hf₀.₂O₁.₆ and Ge(001), with two interfaces", "formula": "Hf9Lu36Ge88O88", "method": "A stack is periodic, with two abrupt interfaces on Ge(001), and has no native oxide, interlayer, hydrogen or fixed charge. The insulator has just enough extra anions to take the electrons of the faces' cut bonds. The insulator was melted and quenched between the faces by the learned potential PET-MAD, with every mass set to 25 u, under restraints that keep the channel whole, its back bonds free of anions, the anions apart and the film unpolarised. Then r²SCAN relaxed it for up to about eight steps at one k-point, with the channel's inner planes held, and lined up the two sides by the potentials at their atoms. The insulator's edges are medians over 6 cells of the glass alone, which PET-MAD quenched and r²SCAN relaxed. They are from PBE0 with 1/ε∞ of exact exchange, in one snapshot of PET-MAD's zero-point and 300 K vibrations. The channel's edges are HSE06's at r²SCAN's lattice, with the valence edge raised as spin–orbit coupling raises r²SCAN's. The code is our DFT code, but for the channel's lattice and spin–orbit shift and the glass's ε∞, which are VASP's.", "check_against_measurements": {"summary": "This method failed its check, against internal photoemission from one group on 12 channels and photoemission from seven groups on silicon. Between channels, a change in the insulator's conduction edge over the channel's valence edge was 0.68 eV off (root mean square), where 0.5 was allowed and predicting no change gives 0.70. A change of insulator was 0.69 eV off for electrons, against 0.64, and 0.87 for holes, against 0.92. Without silica, both were about twice as far off as predicting no change. Against internal photoemission, the conduction edges of insulators other than silica lay 0.5 eV too low on silicon, on average, and 0.5 eV too high on germanium. Barriers for holes were 0.7 eV too high on average, and Al₂O₃'s and HfO₂'s on silicon 0.9 to 2.3 eV too high. Nine of the alloy channels weren't compared, SiGe among them. The channel's gap, which the barrier for electrons subtracts, is unchecked, as are the density, the permittivity and the bonds.", "properties": {}}, "caveats": ["The potential feels no long-range field, and it sets where the ions near the interface end up, and so the interface's dipole. Melting eight pairs again in r²SCAN moved their mean barriers by up to 0.7 eV, and the standard errors leave that out.", "A stack has a gap if r²SCAN gives it over 0.3 eV at its one k-point. The others are averaged in, and the mean is unsound if they are the majority.", "By our own rule, a cell is partly crystallised if its cations' strongest Bragg peak is over half a perfect crystal's. Glassy ones have 0.15 to 0.4 of it, and some lie between.", "The hybrid's gaps of these glasses can miss those of real films by about 2 eV either way. Silica's is 9.9 eV against a measured 8.9 (Afanas'ev and Stesmans, 2000)."], "this_stack": {"electron_barrier_ev": 2.984, "hole_barrier_ev": 2.212, "r2scan_gap_at_one_k_point_ev": 0.584}, "mean_of_all_stacks": {"electron_barrier_ev": 2.73, "hole_barrier_ev": 2.466, "percent_with_a_gap": 100.0}, "partly_crystallised": false, "strongest_bragg_peak_of_the_cations": 0.229, "mean_atom_of_the_channel_faces": {"bonds_to_insulator_anions": 2.062, "bonds_to_insulator_cations": 0.0, "bonds_along_the_face": 0.0, "share_with_under_four_bonds": 0.0}, "largest_force_left_ev_angstrom": 0.09, "quench_ps": 13.8, "structure_from_learned_potential": {"lattice_angstrom": [[11.361, 0.0, 0.0], [0.0, 11.361, 0.0], [0.0, 0.0, 30.257]], "sites_fractional": [["Ge", 0.985, 0.9952, 0.4632], ["Ge", 0.2482, 0.2883, 0.4728], ["Ge", 0.0192, 0.5409, 0.4707], ["Ge", 0.2488, 0.7286, 0.4668], ["Ge", 0.5045, 0.0164, 0.4775], ["Ge", 0.7316, 0.2233, 0.4709], ["Ge", 0.4859, 0.4799, 0.4726], ["Ge", 0.7584, 0.7899, 0.475], ["Ge", 0.1184, 0.3917, 0.4218], ["Ge", 0.3657, 0.1329, 0.4299], ["Ge", 0.1315, 0.8759, 0.4237], ["Ge", 0.3808, 0.6147, 0.4205], ["Ge", 0.6238, 0.3704, 0.4259], ["Ge", 0.8676, 0.1272, 0.4189], ["Ge", 0.6188, 0.8886, 0.4246], ["Ge", 0.8659, 0.6402, 0.4273], ["Ge", 0.0004, 0.2541, 0.3763], ["Ge", 0.2537, 0.0043, 0.378], ["Ge", 0.0001, 0.752, 0.3773], ["Ge", 0.2504, 0.5014, 0.3736], ["Ge", 0.4969, 0.2476, 0.3783], ["Ge", 0.7463, 0.9986, 0.3741], ["Ge", 0.5032, 0.7517, 0.3774], ["Ge", 0.7499, 0.5011, 0.3796], ["Ge", 0.125, 0.125, 0.3285], ["Ge", 0.375, 0.375, 0.3285], ["Ge", 0.125, 0.625, 0.3285], ["Ge", 0.375, 0.875, 0.3285], ["Ge", 0.625, 0.125, 0.3285], ["Ge", 0.875, 0.375, 0.3285], ["Ge", 0.625, 0.625, 0.3285], ["Ge", 0.875, 0.875, 0.3285], ["Ge", 0.0, 0.0, 0.2816], ["Ge", 0.25, 0.25, 0.2816], ["Ge", 0.0, 0.5, 0.2816], ["Ge", 0.25, 0.75, 0.2816], ["Ge", 0.5, 0.0, 0.2816], ["Ge", 0.75, 0.25, 0.2816], ["Ge", 0.5, 0.5, 0.2816], ["Ge", 0.75, 0.75, 0.2816], ["Ge", 0.125, 0.375, 0.2347], ["Ge", 0.375, 0.125, 0.2347], ["Ge", 0.125, 0.875, 0.2347], ["Ge", 0.375, 0.625, 0.2347], ["Ge", 0.625, 0.375, 0.2347], ["Ge", 0.875, 0.125, 0.2347], ["Ge", 0.625, 0.875, 0.2347], ["Ge", 0.875, 0.625, 0.2347], ["Ge", 0.0, 0.25, 0.1877], ["Ge", 0.25, 0.0, 0.1877], ["Ge", 0.0, 0.75, 0.1877], ["Ge", 0.25, 0.5, 0.1877], ["Ge", 0.5, 0.25, 0.1877], ["Ge", 0.75, 0.0, 0.1877], ["Ge", 0.5, 0.75, 0.1877], ["Ge", 0.75, 0.5, 0.1877], ["Ge", 0.125, 0.125, 0.1408], ["Ge", 0.375, 0.375, 0.1408], ["Ge", 0.125, 0.625, 0.1408], ["Ge", 0.375, 0.875, 0.1408], ["Ge", 0.625, 0.125, 0.1408], ["Ge", 0.875, 0.375, 0.1408], ["Ge", 0.625, 0.625, 0.1408], ["Ge", 0.875, 0.875, 0.1408], ["Ge", 0.996, 0.0057, 0.0905], ["Ge", 0.2429, 0.2517, 0.0903], ["Ge", 0.9966, 0.4958, 0.0893], ["Ge", 0.2453, 0.7528, 0.0954], ["Ge", 0.5068, 0.9969, 0.0952], ["Ge", 0.7562, 0.2463, 0.0932], ["Ge", 0.4966, 0.5004, 0.096], ["Ge", 0.7584, 0.7496, 0.092], ["Ge", 0.0957, 0.348, 0.0365], ["Ge", 0.3781, 0.1189, 0.0504], ["Ge", 0.1222, 0.8702, 0.0456], ["Ge", 0.3658, 0.6213, 0.052], ["Ge", 0.6257, 0.3798, 0.0514], ["Ge", 0.9024, 0.1574, 0.0405], ["Ge", 0.6447, 0.8878, 0.0467], ["Ge", 0.8781, 0.6288, 0.0397], ["Ge", 0.0742, 0.2586, 0.9512], ["Ge", 0.2904, 0.9608, 0.0059], ["Ge", 0.0267, 0.7363, 0.9908], ["Ge", 0.22, 0.5147, 0.0048], ["Ge", 0.5161, 0.2371, 0.0075], ["Ge", 0.7506, 0.0388, 0.9944], ["Ge", 0.5057, 0.7494, 0.0149], ["Ge", 0.7092, 0.5299, 0.0017], ["O", 0.9767, 0.4342, 0.6882], ["O", 0.9677, 0.315, 0.9107], ["Hf", 0.4126, 0.9013, 0.9144], ["O", 0.4785, 0.4182, 0.6857], ["Lu", 0.3875, 0.9693, 0.6148], ["Lu", 0.2433, 0.8185, 0.8311], ["O", 0.4367, 0.529, 0.8893], ["O", 0.8215, 0.0043, 0.8437], ["O", 0.9886, 0.1638, 0.685], ["O", 0.7435, 0.9048, 0.654], ["Lu", 0.8743, 0.3167, 0.6514], ["Lu", 0.4227, 0.087, 0.8161], ["O", 0.3254, 0.732, 0.5174], ["Lu", 0.1118, 0.8217, 0.6374], ["Lu", 0.6967, 0.8872, 0.8839], ["O", 0.8817, 0.7779, 0.5702], ["Lu", 0.7162, 0.9785, 0.7797], ["Lu", 0.122, 0.1984, 0.7358], ["O", 0.0348, 0.1427, 0.8499], ["Lu", 0.3765, 0.3039, 0.7277], ["O", 0.2412, 0.438, 0.8579], ["Lu", 0.5768, 0.2717, 0.6515], ["Lu", 0.6746, 0.1348, 0.5695], ["O", 0.2502, 0.5647, 0.6842], ["Lu", 0.413, 0.4963, 0.817], ["Lu", 0.2774, 0.9396, 0.7282], ["O", 0.4757, 0.2595, 0.8601], ["O", 0.6177, 0.1269, 0.4948], ["O", 0.5528, 0.0759, 0.6207], ["Lu", 0.4965, 0.7276, 0.5456], ["Lu", 0.1377, 0.1404, 0.6336], ["O", 0.6848, 0.5154, 0.8536], ["O", 0.8859, 0.8837, 0.4878], ["O", 0.7151, 0.4815, 0.9467], ["O", 0.9746, 0.5742, 0.9116], ["O", 0.973, 0.5022, 0.5248], ["O", 0.0708, 0.6204, 0.617], ["Lu", 0.9685, 0.3225, 0.5459], ["Hf", 0.6094, 0.4786, 0.7267], ["O", 0.8349, 0.428, 0.59], ["O", 0.1484, 0.7954, 0.7655], ["O", 0.0583, 0.5897, 0.7515], ["Hf", 0.9763, 0.7473, 0.7522], ["O", 0.7843, 0.9874, 0.566], ["Lu", 0.8983, 0.9971, 0.6889], ["O", 0.9252, 0.4502, 0.8306], ["O", 0.5162, 0.1714, 0.7043], ["O", 0.5379, 0.0109, 0.8868], ["O", 0.5548, 0.5541, 0.5151], ["O", 0.0007, 0.9876, 0.6195], ["O", 0.888, 0.9137, 0.7568], ["O", 0.5563, 0.7926, 0.9159], ["O", 0.0178, 0.1091, 0.9459], ["O", 0.5439, 0.8378, 0.6003], ["O", 0.8021, 0.2475, 0.5222], ["Lu", 0.1387, 0.4478, 0.6509], ["Lu", 0.6508, 0.2987, 0.8122], ["Hf", 0.7187, 0.8365, 0.5922], ["O", 0.6279, 0.8706, 0.7291], ["Lu", 0.3524, 0.3461, 0.9061], ["O", 0.7764, 0.7118, 0.8836], ["Lu", 0.6411, 0.4927, 0.6001], ["O", 0.1953, 0.2374, 0.9109], ["Hf", 0.5959, 0.0171, 0.6845], ["O", 0.1507, 0.6409, 0.9759], ["O", 0.9922, 0.8103, 0.9421], ["O", 0.3071, 0.1562, 0.7653], ["O", 0.6795, 0.7697, 0.525], ["O", 0.6254, 0.1374, 0.984], ["O", 0.1074, 0.8259, 0.5658], ["Lu", 0.1516, 0.0449, 0.8988], ["O", 0.0768, 0.8999, 0.8604], ["O", 0.7438, 0.3897, 0.7588], ["Lu", 0.9077, 0.6016, 0.5881], ["O", 0.0357, 0.2936, 0.6083], ["O", 0.2535, 0.4696, 0.5913], ["O", 0.8111, 0.6424, 0.7476], ["O", 0.3915, 0.9137, 0.7864], ["O", 0.4695, 0.949, 0.5266], ["Hf", 0.234, 0.618, 0.7477], ["O", 0.6505, 0.8118, 0.817], ["Lu", 0.9282, 0.4493, 0.7577], ["O", 0.6058, 0.1194, 0.8012], ["Lu", 0.243, 0.5959, 0.9022], ["O", 0.5321, 0.3306, 0.5864], ["O", 0.1692, 0.2847, 0.5226], ["O", 0.1074, 0.0226, 0.7537], ["Lu", 0.8806, 0.1362, 0.8931], ["O", 0.7435, 0.0743, 0.7185], ["O", 0.3753, 0.3747, 0.4963], ["Hf", 0.9771, 0.7246, 0.8811], ["O", 0.3108, 0.9913, 0.8646], ["O", 0.0223, 0.0575, 0.5147], ["O", 0.4086, 0.8544, 0.9851], ["O", 0.2953, 0.7631, 0.6159], ["O", 0.2943, 0.4568, 0.7634], ["O", 0.7395, 0.2578, 0.878], ["Lu", 0.404, 0.6496, 0.6581], ["O", 0.5809, 0.598, 0.7824], ["Lu", 0.9959, 0.9924, 0.8087], ["Lu", 0.7331, 0.7367, 0.6908], ["O", 0.7639, 0.0198, 0.9351], ["O", 0.4926, 0.6013, 0.5984], ["O", 0.2187, 0.2776, 0.6807], ["O", 0.3027, 0.148, 0.5974], ["Lu", 0.8431, 0.4535, 0.8931], ["O", 0.5913, 0.6371, 0.9853], ["O", 0.7431, 0.201, 0.6278], ["O", 0.4341, 0.9475, 0.6828], ["O", 0.3229, 0.766, 0.8938], ["Lu", 0.0773, 0.3413, 0.8454], ["O", 0.2802, 0.4629, 0.9553], ["O", 0.963, 0.7976, 0.687], ["O", 0.1397, 0.6296, 0.491], ["O", 0.0477, 0.3143, 0.7779], ["O", 0.6965, 0.4215, 0.6666], ["O", 0.4745, 0.2763, 0.9535], ["Lu", 0.4949, 0.7634, 0.7619], ["O", 0.9103, 0.7346, 0.8165], ["O", 0.7437, 0.6629, 0.6219], ["O", 0.5716, 0.6444, 0.6982], ["O", 0.5131, 0.3757, 0.7736], ["O", 0.2815, 0.0021, 0.9499], ["O", 0.3458, 0.6666, 0.8015], ["Hf", 0.9663, 0.93, 0.5586], ["Lu", 0.5913, 0.1782, 0.9091], ["Lu", 0.5973, 0.6078, 0.91], ["O", 0.3431, 0.7481, 0.7184], ["Lu", 0.342, 0.3194, 0.5695], ["O", 0.2106, 0.9732, 0.6603], ["Lu", 0.2089, 0.6486, 0.5679], ["Hf", 0.7388, 0.656, 0.8153], ["O", 0.1313, 0.6755, 0.8558]]}, "structure_after_r2scan": {"lattice_angstrom": [[11.361, 0.0, 0.0], [0.0, 11.361, 0.0], [0.0, 0.0, 30.257]], "sites_fractional": [["Ge", 0.9828, 0.9899, 0.4628], ["Ge", 0.2476, 0.2854, 0.4702], ["Ge", 0.0184, 0.5367, 0.4693], ["Ge", 0.2492, 0.7238, 0.4668], ["Ge", 0.5063, 0.0337, 0.4775], ["Ge", 0.7431, 0.2287, 0.4671], ["Ge", 0.4879, 0.4677, 0.4704], ["Ge", 0.7551, 0.7855, 0.4727], ["Ge", 0.1183, 0.3903, 0.4207], ["Ge", 0.3645, 0.1338, 0.4278], ["Ge", 0.1329, 0.8741, 0.4248], ["Ge", 0.3824, 0.612, 0.421], ["Ge", 0.6287, 0.3695, 0.423], ["Ge", 0.8729, 0.1239, 0.4173], ["Ge", 0.6148, 0.8895, 0.426], ["Ge", 0.866, 0.6382, 0.4266], ["Ge", 0.0012, 0.253, 0.3748], ["Ge", 0.2527, 0.0023, 0.3771], ["Ge", 0.0009, 0.7517, 0.3771], ["Ge", 0.2508, 0.5016, 0.3731], ["Ge", 0.4979, 0.2473, 0.3768], ["Ge", 0.7444, 0.9976, 0.3741], ["Ge", 0.5024, 0.7514, 0.377], ["Ge", 0.7512, 0.5021, 0.3775], ["Ge", 0.125, 0.125, 0.3285], ["Ge", 0.375, 0.375, 0.3285], ["Ge", 0.125, 0.625, 0.3285], ["Ge", 0.375, 0.875, 0.3285], ["Ge", 0.625, 0.125, 0.3285], ["Ge", 0.875, 0.375, 0.3285], ["Ge", 0.625, 0.625, 0.3285], ["Ge", 0.875, 0.875, 0.3285], ["Ge", 0.0, 0.0, 0.2816], ["Ge", 0.25, 0.25, 0.2816], ["Ge", 0.0, 0.5, 0.2816], ["Ge", 0.25, 0.75, 0.2816], ["Ge", 0.5, 0.0, 0.2816], ["Ge", 0.75, 0.25, 0.2816], ["Ge", 0.5, 0.5, 0.2816], ["Ge", 0.75, 0.75, 0.2816], ["Ge", 0.125, 0.375, 0.2347], ["Ge", 0.375, 0.125, 0.2347], ["Ge", 0.125, 0.875, 0.2347], ["Ge", 0.375, 0.625, 0.2347], ["Ge", 0.625, 0.375, 0.2347], ["Ge", 0.875, 0.125, 0.2347], ["Ge", 0.625, 0.875, 0.2347], ["Ge", 0.875, 0.625, 0.2347], ["Ge", 0.0, 0.25, 0.1877], ["Ge", 0.25, 0.0, 0.1877], ["Ge", 0.0, 0.75, 0.1877], ["Ge", 0.25, 0.5, 0.1877], ["Ge", 0.5, 0.25, 0.1877], ["Ge", 0.75, 0.0, 0.1877], ["Ge", 0.5, 0.75, 0.1877], ["Ge", 0.75, 0.5, 0.1877], ["Ge", 0.125, 0.125, 0.1408], ["Ge", 0.375, 0.375, 0.1408], ["Ge", 0.125, 0.625, 0.1408], ["Ge", 0.375, 0.875, 0.1408], ["Ge", 0.625, 0.125, 0.1408], ["Ge", 0.875, 0.375, 0.1408], ["Ge", 0.625, 0.625, 0.1408], ["Ge", 0.875, 0.875, 0.1408], ["Ge", 0.9968, 0.0051, 0.0908], ["Ge", 0.2453, 0.2485, 0.0906], ["Ge", 0.994, 0.4934, 0.0883], ["Ge", 0.2467, 0.751, 0.0958], ["Ge", 0.5088, 0.9956, 0.0954], ["Ge", 0.7577, 0.2441, 0.0933], ["Ge", 0.4981, 0.4992, 0.0966], ["Ge", 0.7594, 0.7494, 0.0923], ["Ge", 0.107, 0.3532, 0.0359], ["Ge", 0.3807, 0.1172, 0.0501], ["Ge", 0.1241, 0.8693, 0.0459], ["Ge", 0.3702, 0.622, 0.0524], ["Ge", 0.6274, 0.3791, 0.0519], ["Ge", 0.9049, 0.1558, 0.0403], ["Ge", 0.6474, 0.8876, 0.0464], ["Ge", 0.8793, 0.6298, 0.0388], ["Ge", 0.0782, 0.2549, 0.9538], ["Ge", 0.2939, 0.9566, 0.007], ["Ge", 0.0316, 0.7366, 0.9903], ["Ge", 0.2277, 0.5184, 0.0048], ["Ge", 0.5195, 0.2363, 0.0088], ["Ge", 0.7533, 0.0398, 0.9963], ["Ge", 0.51, 0.7487, 0.016], ["Ge", 0.7101, 0.5285, 0.0023], ["O", 0.9768, 0.4134, 0.6899], ["O", 0.9747, 0.3151, 0.9149], ["Hf", 0.4135, 0.8972, 0.9148], ["O", 0.4796, 0.4127, 0.6847], ["Lu", 0.3892, 0.9631, 0.6106], ["Lu", 0.2442, 0.8169, 0.8294], ["O", 0.4398, 0.5269, 0.8894], ["O", 0.8223, 0.0052, 0.8446], ["O", 0.9889, 0.1459, 0.6861], ["O", 0.73, 0.8926, 0.6512], ["Lu", 0.8721, 0.3008, 0.6509], ["Lu", 0.4209, 0.0838, 0.8151], ["O", 0.3257, 0.7296, 0.5177], ["Lu", 0.1045, 0.8069, 0.6356], ["Lu", 0.6963, 0.888, 0.8839], ["O", 0.8692, 0.7689, 0.5654], ["Lu", 0.7185, 0.975, 0.7786], ["Lu", 0.1237, 0.1878, 0.7372], ["O", 0.0385, 0.1391, 0.8537], ["Lu", 0.3736, 0.3012, 0.7279], ["O", 0.2435, 0.433, 0.8589], ["Lu", 0.5756, 0.2562, 0.6528], ["Lu", 0.6551, 0.1271, 0.5661], ["O", 0.2419, 0.546, 0.6858], ["Lu", 0.4163, 0.4933, 0.8167], ["Lu", 0.2737, 0.9145, 0.7248], ["O", 0.4833, 0.2608, 0.8612], ["O", 0.6272, 0.136, 0.4876], ["O", 0.5496, 0.0651, 0.6222], ["Lu", 0.4952, 0.693, 0.5452], ["Lu", 0.134, 0.1253, 0.6343], ["O", 0.6928, 0.5166, 0.8548], ["O", 0.8831, 0.8771, 0.4856], ["O", 0.7179, 0.4803, 0.9476], ["O", 0.9717, 0.5786, 0.9142], ["O", 0.9749, 0.4948, 0.5232], ["O", 0.0635, 0.6048, 0.616], ["Lu", 0.9711, 0.3134, 0.5453], ["Hf", 0.6118, 0.4708, 0.7269], ["O", 0.8377, 0.4187, 0.5899], ["O", 0.1477, 0.7849, 0.7628], ["O", 0.0527, 0.5824, 0.752], ["Hf", 0.973, 0.7409, 0.7516], ["O", 0.7734, 0.9794, 0.5635], ["Lu", 0.8885, 0.9865, 0.6858], ["O", 0.9352, 0.444, 0.8326], ["O", 0.504, 0.1571, 0.7046], ["O", 0.5387, 0.0101, 0.8893], ["O", 0.5591, 0.5293, 0.5152], ["O", 0.9923, 0.9752, 0.6184], ["O", 0.8943, 0.916, 0.7558], ["O", 0.5574, 0.7904, 0.917], ["O", 0.022, 0.1078, 0.9501], ["O", 0.5327, 0.83, 0.5906], ["O", 0.8069, 0.2482, 0.5193], ["Lu", 0.1335, 0.4316, 0.6504], ["Lu", 0.6513, 0.2929, 0.8133], ["Hf", 0.7084, 0.8289, 0.5887], ["O", 0.6299, 0.8608, 0.7293], ["Lu", 0.3579, 0.3459, 0.9065], ["O", 0.7774, 0.716, 0.8839], ["Lu", 0.6456, 0.4736, 0.6017], ["O", 0.202, 0.2339, 0.9172], ["Hf", 0.5867, 0.0026, 0.6848], ["O", 0.1556, 0.6425, 0.9765], ["O", 0.0009, 0.8134, 0.942], ["O", 0.3049, 0.1771, 0.7736], ["O", 0.6687, 0.7587, 0.5205], ["O", 0.6307, 0.1392, 0.9854], ["O", 0.0961, 0.8113, 0.5646], ["Lu", 0.1541, 0.0393, 0.9001], ["O", 0.0779, 0.8965, 0.8606], ["O", 0.7451, 0.3851, 0.7607], ["Lu", 0.9028, 0.5942, 0.5848], ["O", 0.0342, 0.279, 0.6082], ["O", 0.2512, 0.4549, 0.5907], ["O", 0.8078, 0.6397, 0.748], ["O", 0.389, 0.9108, 0.7836], ["O", 0.477, 0.0202, 0.5334], ["Hf", 0.2292, 0.6075, 0.7482], ["O", 0.6506, 0.8129, 0.8172], ["Lu", 0.9293, 0.4384, 0.7585], ["O", 0.6069, 0.1146, 0.8013], ["Lu", 0.2451, 0.5944, 0.9007], ["O", 0.5314, 0.31, 0.5862], ["O", 0.1706, 0.2769, 0.5203], ["O", 0.1284, 0.0148, 0.7597], ["Lu", 0.8822, 0.1335, 0.8951], ["O", 0.7373, 0.0669, 0.7158], ["O", 0.3767, 0.3654, 0.4937], ["Hf", 0.9775, 0.7252, 0.881], ["O", 0.3121, 0.9887, 0.8649], ["O", 0.0169, 0.0496, 0.5148], ["O", 0.4106, 0.8512, 0.986], ["O", 0.286, 0.7361, 0.6161], ["O", 0.2936, 0.4508, 0.7654], ["O", 0.7447, 0.2562, 0.8798], ["Lu", 0.3986, 0.6238, 0.6586], ["O", 0.5814, 0.5938, 0.7836], ["Lu", 0.999, 0.9917, 0.8095], ["Lu", 0.732, 0.7264, 0.6884], ["O", 0.7682, 0.0174, 0.9374], ["O", 0.4948, 0.581, 0.5995], ["O", 0.2176, 0.2644, 0.6814], ["O", 0.2965, 0.1374, 0.5972], ["Lu", 0.8484, 0.4509, 0.8938], ["O", 0.5928, 0.6351, 0.9861], ["O", 0.7398, 0.1926, 0.6231], ["O", 0.4304, 0.9261, 0.6794], ["O", 0.3244, 0.7641, 0.8926], ["Lu", 0.0826, 0.3338, 0.8453], ["O", 0.2828, 0.4637, 0.9553], ["O", 0.9525, 0.7867, 0.6858], ["O", 0.1404, 0.6233, 0.4894], ["O", 0.0406, 0.298, 0.7792], ["O", 0.6997, 0.4056, 0.6681], ["O", 0.4767, 0.2747, 0.955], ["Lu", 0.4947, 0.7549, 0.761], ["O", 0.9104, 0.7336, 0.816], ["O", 0.7373, 0.6519, 0.6193], ["O", 0.571, 0.6345, 0.6982], ["O", 0.5158, 0.3714, 0.7731], ["O", 0.2815, 0.9948, 0.951], ["O", 0.3437, 0.6623, 0.802], ["Hf", 0.957, 0.9209, 0.5575], ["Lu", 0.5941, 0.177, 0.9102], ["Lu", 0.6011, 0.6067, 0.9102], ["O", 0.3431, 0.73, 0.7176], ["Lu", 0.3412, 0.3042, 0.5683], ["O", 0.2045, 0.9562, 0.6587], ["Lu", 0.2019, 0.6327, 0.5671], ["Hf", 0.7385, 0.6571, 0.8151], ["O", 0.1301, 0.6729, 0.8556]]}, "definitions": "The barrier for holes is the channel's valence edge less the insulator's, and that for electrons is the insulator's conduction edge less the channel's. By our own rule, the glass's valence edge passes over one filled level for every 20 anions, which in oxides usually puts it 0.2 to 0.7 eV under the highest, and with nitrogen can put it further. Its conduction edge passes over up to as many empty levels that are spread over fewer than ten atoms.", "run_times": ["r²SCAN and HSE06 on the channel's crystal in our DFT code (8 atoms): 44 s on 16 vCPUs (Intel Xeon).", "melt, quench and vibrations of the glass with PET-MAD, 6 runs (104 atoms): 2,492 to 2,646 s each on 4 vCPUs (AMD EPYC).", "r²SCAN relaxation of the glass in our DFT code, 6 runs (104 atoms): 141 to 782 s each on 16 vCPUs (AMD EPYC, Intel Xeon).", "levels of the glass in our DFT code, once with HSE06 and twice with dielectric-dependent PBE0, 6 runs (104 atoms): 577 to 1,160 s each on 16 vCPUs (AMD EPYC, Intel Xeon).", "melt and quench of the insulator on the channel with PET-MAD, 10 runs (221 atoms): 728 to 1,458 s each on 16 vCPUs (AMD EPYC, Intel Xeon).", "r²SCAN relaxation of the stack in our DFT code, 10 runs (221 atoms): 308 to 902 s each on 16 vCPUs (AMD EPYC, Intel Xeon)."]}